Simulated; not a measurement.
{"formula": "CaSe2", "space_group": "Pa-3", "property": "spin–orbit splittings at the band edges", "method": {"name": "r²SCAN with spin–orbit coupling", "program": "dft", "known_error": "In our tests on 11 semiconductors with no atom heavier than tellurium, r²SCAN's split-off energies were typically 5% under the measured ones (in Carrier and Wei, arXiv:cond-mat/0403409), while its gaps are usually too narrow, and its spin splittings have had only one test against measurement (Sakano et al., arXiv:1205.3005)."}, "notes": ["The bands, and so the gap, were made self-consistent with spin–orbit coupling, with no atom moved.", "The crystal has an inversion, which with time reversal keeps every level twofold, so no band's spins are split.", "Coordinates of k are in the reciprocal axes of the conventional cell.", "The remaining notes are on the crystal's structure and ground state.", "The gap in r²SCAN+rVV10 is typically 20 to 30% too narrow, by our tests."], "structure": {"cell": {"a": 6.942}, "sites": [["Ca", "4a", 0, 0, 0], ["Se", "8c", 0.4008, 0.4008, 0.4008]], "relaxed_in": "r²SCAN+rVV10", "starting_structure": "a guess, made by putting other elements into another crystal's structure, and relaxing or resizing it with learned potentials"}, "values": {"r²SCAN_gap_without_the_coupling_eV": 2.4, "r²SCAN_gap_with_the_coupling_eV": 2.37, "valence_top_at": "near k = (0.39, 0, 0.36)", "conduction_bottom_at": "near k = (0.26, 0.26, 0.26)", "valence_spin_splitting_meV": 0, "valence_spin_splitting_coefficient_α_eV_Å": 0, "conduction_spin_splitting_meV": 0, "conduction_spin_splitting_coefficient_α_eV_Å": 0}, "ground_state": {"method": "r²SCAN+rVV10", "program": "dft", "energy_above_hull_meV_per_atom": 98, "magnetic_order": "none"}, "notes_on_the_results": {"notes": ["Without the coupling, neither edge is a threefold level that lies clear of the other bands, so no split-off energy is given."]}, "run_times": {"this_property": ["r²SCAN single point, 2 runs (12 atoms): 5 s (32 k-points) and 6 s (108 k-points) on 4 vCPUs (AMD EPYC).", "r²SCAN single point with band energies, 3 runs (12 atoms, 32 k-points): from 5 s (bands at 7 k-points) to 15 s (bands at 34 k-points) on 4 vCPUs (Intel Xeon), summing to 29 s.", "r²SCAN+SOC single point with band energies (12 atoms, 32 k-points, with a search for the band edges over many further k-points): 13 s on 16 vCPUs (Intel Xeon).", "Together these used 6.1 vCPU-minutes."]}}